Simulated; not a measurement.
{"formula": "Cs2Bi2Al2O7", "space_group": "P-3m1", "property": "Bader charges", "method": {"name": "r²SCAN, with Bader's analysis of the density", "program": "our DFT code", "known_error": "In our tests on over 100 crystals, our DFT code's and VASP's mean charges of an element differed by 0.01 e in the median, and by about 0.3 e at most, in perchlorates, where our DFT code's match a calculation with all the electrons."}, "notes": ["Sites are numbered by element in the order of the structure's list, and are given only where an element's atoms differ by 0.05 e or more.", "A Bader charge is not an oxidation state: in a salt it's usually smaller, and in an alloy it also counts how the atoms share the space.", "Our own script averages the atoms' charges, and gives any maximum of the density on a bond between two like atoms of a non-metal or metalloid to those atoms.", "The values leave out spin–orbit coupling."], "structure": {"cell": {"a": 5.831, "c": 8.864}, "sites": [["Cs", "2d", "1/3", "2/3", 0.4068], ["Bi", "2d", "1/3", "2/3", 0.8623], ["Al", "2c", 0, 0, 0.1951], ["O", "1a", 0, 0, 0], ["O", "6i", 0.1639, 0.8361, 0.7333]], "relaxed_in": "r²SCAN", "starting_structure": "a calculated one, made by putting other elements into a structure from the Materials Project or the Crystallography Open Database and relaxing it with the learned potential PET-OMat"}, "values": {"mean_charges_e": {"Cs": 0.87, "Bi": 1.73, "Al": 2.56, "O": -1.48}, "charges_of_unlike_sites_e": {"O1": -1.71, "O2": -1.44}, "mean_basin_volumes_Å3": {"Cs": 33.7, "Bi": 28.0, "Al": 3.6, "O": 18.3}}, "ground_state": {"method": "r²SCAN", "program": "our DFT code", "energy_above_hull_meV_per_atom": 0, "magnetic_order": "none"}, "notes_on_the_results": {"notes": ["The remaining notes are on the crystal's structure and ground state.", "Without spin–orbit coupling, a wide gap in r²SCAN of an oxide of Bi is typically within about 10% of the measured edge of absorption."]}, "run_times": {"this_property": ["Our DFT code, r²SCAN single point with Bader charges (13 atoms, 240 k-points): 28 s on 4 vCPUs (Intel Xeon)."]}}